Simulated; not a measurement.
{"formula": "FeBr2Cl", "space_group": "Imm2", "property": "altermagnetism and spin splitting", "method": {"name": "r²SCAN+U+rVV10 (U = 2.5 eV on Fe)", "program": "dft", "known_error": "Its classing of a given order agreed with a second analysis for all 137 antiferromagnets in our tests, so it is as sure as the calculated order and structure."}, "notes": ["These values belong to the calculated collinear order, which may well not be the real one, and another order would have others.", "In the calculated order, spins are opposed in half of the Fe–Fe pairs at 3.53 Å. The real crystal's pattern can be another.", "The remaining notes are on the crystal's structure and ground state.", "In our tests on five chlorides and bromides, the gap in r²SCAN with a U was up to 1.5 eV too narrow.", "r²SCAN+U+rVV10 can choose the wrong magnetic order, or give one to a crystal that really has none."], "structure": {"cell": {"a": 3.534, "b": 10.998, "c": 5.562}, "sites": [["Fe", "2a", 0, 0, 0], ["Br", "4d", 0, 0.3445, 0.3983], ["Cl", "2a", 0, 0, 0.3896]], "relaxed_in": "r²SCAN+U+rVV10 (U = 2.5 eV on Fe)", "starting_structure": "a calculated one from the Alexandria database"}, "values": {"is_altermagnet": false, "largest_spin_moment_within_a_sphere_μB": 3.83}, "ground_state": {"method": "r²SCAN+U+rVV10", "program": "dft", "energy_above_hull_meV_per_atom": 60, "magnetic_order": "antiferromagnetic"}, "notes_on_the_results": {"notes": ["It isn't an altermagnet, since a translation takes one spin's atoms to the other's, which makes the two spins' bands the same at every k-point. None of the orders that were searched is one."]}}